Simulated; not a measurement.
{"material": "amorphous Si₅₇B₄₃ oxide", "family": "silicate glasses and oxynitrides", "design": {"base": "Si", "second": "B", "second_percent": 43, "third": null, "third_percent": 0, "fourth": null, "fourth_percent": 0, "nitrogen": 0}, "nominal_atomic_percent": {"B": 15.44, "O": 64.09, "Si": 20.47}, "method": "One cell of this glass, which learned potentials quenched from the melt and DFT then relaxed. One cell's values scatter about the glass's. Springs kept the hot anions from pairing. So fast a quench leaves more disorder than a real glass has, and the composition may really crystallise or unmix. VASP then calculated the cells in r²SCAN+rVV10 at one k-point, without spin. A cell counts as relaxed if no force is over 0.15 eV/Å. A learned potential proposes how the ions follow a strain or a field, and directions in which it slides are pinned. That can leave one cell's modulus a fifth too high. The moduli are Voigt's averages, an upper bound. Neighbours are counted within 1.32 times the cation's usual distance to its three nearest anions, and their means are over the cations. The mean bond length averages each kind of bond's median. The formation energy is from the elements' crystals and molecules, whose runs had their own cutoff and k-meshes, with no correction. The electrons' responses are plain r²SCAN's. The spectrum is of independent electrons on a finer mesh, with the empty bands raised by HSE06's shift. Tauc's line is fitted where α is 30,000 to 200,000 per cm, and no gap is given where it ends well below the cells' lowest transitions. The index is at 633 nm, from ε∞ in a finite field, with that spectrum's dispersion.", "check_against_measurements": {"summary": "Against measurements on dense films and bulk glasses of oxides and oxynitrides, this method's mean error, and its root-mean-square error in a change, were: density 1% low and 5% (45 cases); Young's modulus 18% low and 21% (29 cases); index 1% high and 3% (34 cases); dielectric constant κ 3% low and 37% (76 cases); Tauc gap 13% low and 23% (31 cases, and 1 with no value). Over amorphous materials of all sorts, they were 1% high and 2% for 50 bond lengths, and 1% high and 13% for 53 coordination numbers. No formation energy or thermal conductivity was compared.", "properties": {"density": {"bar": "met", "least_change_taken_as_resolved": "12%"}, "Young's modulus": {"bar": "missed, with an error in a change of 21% (23% among films), against a bar of 11% and 64% for predicting no change", "least_change_taken_as_resolved": "26%"}, "refractive index": {"bar": "missed, with an error in a change of 4.1% among films, against a bar of 3.5% and 19% for predicting no change", "least_change_taken_as_resolved": "7%"}, "dielectric constant κ": {"bar": "missed, with an error in a change of 37% (45% among films), against a bar of 15% and 90% for predicting no change", "least_change_taken_as_resolved": "45%"}, "Tauc gap": {"bar": "missed, with an error in a change of 23%, against a bar of 9% and 39% for predicting no change", "least_change_taken_as_resolved": "26%"}, "mean bond length": {"bar": "missed, with an error in a change of 2.7% among films, against a bar of 2% and 22% for predicting no change", "least_change_taken_as_resolved": "4%"}, "mean coordination number": {"bar": "missed, with an error in a change of 13% (15% among films), against a bar of 10% and 69% for predicting no change", "least_change_taken_as_resolved": "17%"}}}, "atoms_in_the_cell": {"B": 16, "O": 66, "Si": 21}, "density_g_per_cm3": 1.892, "youngs_modulus_gpa": 33.682, "mean_coordination": 3.568, "mean_bond_length_angstrom": 1.53, "formation_energy_ev_per_atom": -2.777, "bulk_modulus_gpa": 19.643, "shear_modulus_gpa": 13.87, "failures": [], "structure_from_the_learned_potential": {"cubic_cell_side_angstrom": 11.626, "positions_angstrom": {"B": [[8.779, 1.001, 6.129], [4.324, 3.404, 5.271], [10.397, 3.857, 10.823], [4.009, 10.706, 1.224], [3.692, 6.518, 2.538], [8.913, 9.713, 3.807], [1.54, 9.042, 0.677], [11.103, 1.491, 6.71], [5.774, 2.51, 0.492], [1.177, 0.084, 8.008], [9.995, 0.256, 0.588], [4.205, 3.721, 7.693], [7.62, 7.39, 8.782], [3.152, 10.233, 7.635], [3.418, 5.643, 4.869], [0.892, 6.221, 9.006]], "O": [[9.836, 3.979, 3.844], [6.666, 8.37, 9.002], [11.211, 2.519, 5.791], [2.209, 5.191, 11.294], [0.097, 6.92, 9.87], [2.008, 7.862, 0.148], [5.355, 11.014, 5.052], [1.749, 9.272, 2.019], [6.891, 1.046, 3.716], [3.263, 4.702, 7.695], [4.904, 8.489, 4.45], [8.719, 2.136, 5.36], [4.941, 9.85, 1.781], [0.13, 6.221, 0.845], [6.387, 8.205, 6.498], [4.655, 3.103, 6.565], [1.706, 6.868, 8.128], [3.326, 4.296, 5.001], [0.908, 11.308, 9.277], [3.795, 10.795, 11.509], [10.581, 9.602, 9.711], [9.984, 5.161, 10.81], [2.858, 6.497, 5.789], [7.026, 8.055, 1.82], [9.928, 0.757, 6.857], [0.918, 4.847, 9.054], [9.451, 2.897, 10.627], [7.088, 6.286, 8.187], [0.069, 3.492, 11.072], [5.877, 10.733, 9.952], [2.457, 6.112, 2.127], [2.137, 11.078, 7.268], [8.863, 1.0, 0.731], [3.518, 10.044, 8.947], [10.485, 1.459, 3.494], [0.81, 11.36, 3.396], [9.975, 10.537, 4.107], [5.684, 8.489, 11.334], [3.85, 9.599, 6.66], [7.739, 0.123, 6.086], [0.891, 9.948, 11.524], [4.331, 7.022, 8.057], [2.391, 2.846, 10.082], [6.943, 2.565, 11.413], [9.149, 8.465, 3.289], [10.659, 0.185, 11.034], [3.996, 0.896, 9.521], [4.102, 6.155, 3.773], [7.624, 10.124, 4.031], [5.737, 2.353, 1.83], [8.121, 9.573, 10.751], [8.911, 7.602, 9.113], [9.878, 7.758, 11.493], [0.566, 1.16, 7.436], [8.644, 5.929, 2.459], [7.135, 6.987, 4.178], [4.586, 2.599, 11.469], [4.717, 3.302, 8.889], [7.244, 3.768, 3.438], [2.899, 10.123, 4.294], [10.477, 11.179, 1.652], [4.974, 2.762, 4.278], [8.846, 3.541, 1.416], [4.515, 7.215, 1.701], [5.506, 6.084, 5.978], [3.174, 11.425, 2.042]], "Si": [[5.803, 6.939, 7.392], [10.848, 11.543, 3.18], [5.535, 8.396, 1.31], [8.625, 4.339, 2.799], [4.252, 9.826, 5.108], [3.029, 6.268, 7.398], [2.135, 10.561, 2.954], [10.092, 2.578, 4.603], [4.274, 11.016, 9.986], [6.883, 11.41, 4.73], [11.605, 10.658, 10.4], [8.494, 2.494, 0.233], [8.015, 7.363, 2.894], [3.953, 2.431, 10.003], [9.387, 8.683, 10.253], [6.244, 2.485, 3.35], [5.943, 7.44, 5.109], [6.579, 9.336, 10.298], [1.745, 6.354, 0.705], [10.823, 6.489, 11.176], [1.422, 4.076, 10.392]]}}, "structure_relaxed_by_dft": {"cubic_cell_side_angstrom": 11.687, "positions_angstrom": {"B": [[8.826, 0.995, 5.957], [4.638, 3.475, 5.59], [10.31, 3.882, 10.91], [3.97, 10.651, 1.14], [3.615, 6.548, 2.605], [8.964, 9.893, 3.548], [1.462, 9.041, 0.596], [11.117, 1.476, 6.695], [5.68, 2.547, 0.743], [1.148, 0.022, 7.952], [10.213, 0.337, 0.49], [4.32, 3.804, 8.015], [7.622, 7.31, 8.861], [3.209, 10.362, 7.531], [3.541, 5.666, 5.003], [0.895, 6.186, 9.125]], "O": [[9.975, 4.08, 3.861], [6.635, 8.282, 9.074], [11.249, 2.575, 5.859], [2.101, 5.122, 11.472], [0.066, 6.876, 9.969], [1.946, 7.825, 0.157], [5.392, 11.154, 4.79], [1.652, 9.353, 1.927], [6.965, 1.149, 3.475], [3.384, 4.786, 7.961], [5.091, 8.582, 4.427], [8.813, 2.14, 5.195], [4.922, 9.839, 1.729], [0.045, 6.234, 0.903], [6.495, 8.358, 6.589], [4.906, 3.258, 6.916], [1.725, 6.854, 8.272], [3.657, 4.317, 5.164], [0.87, 11.177, 9.171], [3.703, 10.622, 11.487], [10.518, 9.582, 9.69], [9.949, 5.2, 10.924], [2.874, 6.445, 5.925], [6.967, 7.992, 1.862], [9.945, 0.72, 6.723], [0.935, 4.809, 9.172], [9.308, 2.964, 10.735], [7.081, 6.266, 8.175], [11.608, 3.467, 11.123], [5.827, 10.671, 10.004], [2.373, 6.144, 2.2], [2.167, 11.19, 7.193], [9.052, 1.01, 0.753], [3.532, 10.11, 8.845], [10.746, 1.584, 3.478], [0.892, 11.401, 3.484], [9.994, 10.75, 3.851], [5.67, 8.407, 11.403], [3.964, 9.801, 6.548], [7.763, 0.146, 5.859], [0.809, 9.878, 11.436], [4.354, 7.16, 8.079], [2.32, 2.77, 10.309], [6.901, 2.397, 0.13], [9.218, 8.631, 3.06], [10.693, 0.137, 10.922], [3.954, 0.845, 9.68], [4.028, 6.229, 3.844], [7.663, 10.281, 3.754], [5.539, 2.8, 2.066], [8.076, 9.525, 10.802], [8.897, 7.527, 9.225], [9.909, 7.801, 11.57], [0.479, 1.102, 7.457], [8.732, 6.014, 2.468], [7.392, 7.189, 4.298], [4.531, 2.435, 0.026], [4.682, 3.313, 9.238], [7.361, 3.919, 3.537], [2.979, 10.048, 4.15], [10.916, 11.485, 1.522], [5.354, 2.728, 4.716], [8.902, 3.551, 1.501], [4.434, 7.221, 1.733], [5.578, 6.27, 5.978], [3.163, 11.431, 1.938]], "Si": [[5.839, 7.086, 7.439], [11.045, 0.044, 3.106], [5.493, 8.355, 1.323], [8.736, 4.43, 2.846], [4.349, 9.925, 4.979], [3.064, 6.308, 7.536], [2.142, 10.578, 2.889], [10.233, 2.656, 4.582], [4.226, 10.985, 10.001], [6.926, 11.554, 4.477], [11.602, 10.617, 10.32], [8.496, 2.473, 0.356], [8.099, 7.455, 2.877], [3.887, 2.352, 10.247], [9.364, 8.667, 10.311], [6.337, 2.655, 3.465], [6.136, 7.607, 5.171], [6.533, 9.276, 10.358], [1.665, 6.342, 0.77], [10.829, 6.506, 11.273], [1.337, 4.016, 10.533]]}}, "run_times": ["melt and quench on the learned potential PET-MAD-S 1.6, 4 runs (103 atoms): 3,128 to 8,775 s each on 4 vCPUs (AMD EPYC, Intel Xeon).", "r²SCAN+rVV10 relaxation in VASP, 6 runs (103 atoms): 243 to 1,478 s each on 16 vCPUs (AMD EPYC, Intel Xeon).", "r²SCAN response to a field in VASP, 4 runs (103 atoms): 1,068 to 1,811 s each on 16 vCPUs (AMD EPYC).", "r²SCAN response to a field in VASP (again, by damped steps, as the Born charges had missed their sum rule), 4 runs (103 atoms): 1,287 to 3,135 s each on 16 vCPUs (AMD EPYC, Intel Xeon).", "r²SCAN+rVV10 force constants in VASP, 4 runs (103 atoms): 447 to 505 s each on 16 vCPUs (AMD EPYC, Intel Xeon).", "r²SCAN+rVV10 elastic constants in VASP, 6 runs (103 atoms): 625 to 2,068 s each on 16 vCPUs (AMD EPYC).", "HSE06 levels in VASP, 4 runs (103 atoms): 98 to 170 s each on 16 vCPUs (AMD EPYC, Intel Xeon).", "r²SCAN optical spectrum in VASP, 4 runs (103 atoms): 401 to 750 s each on 16 vCPUs (AMD EPYC, Intel Xeon).", "melt and quench on the learned potential PET-MAD-S 1.6 (with VASP's single points, to correct its pressure), 2 runs (103 atoms): 4,504 to 7,052 s each on 4 vCPUs (AMD EPYC)."]}